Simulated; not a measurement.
{"material": "I4/mmm In(101) on I4₁/amd TbPO₄(100)", "family": "metals on semiconductors and insulators", "design": {"substrate": "TbPO4", "film": "In", "fit": 1}, "method": "One abrupt interface between two stoichiometric slabs in vacuum, at 0 K, with the film strained to the substrate. Indices are on the axes of each space group's standard setting. Each crystal was relaxed beforehand in r²SCAN+rVV10 in VASP. The learned potential PET-MAD ranked its faces and endings, and with D3 chose the arrangement, and but for magnetic metals and some other magnets set the film's thinning and inner displacements and each slab's far face, which DFT holds as they are. r²SCAN+rVV10 in our DFT code (PAW, 480 eV, dipole correction) relaxed up to 6 Å on each side of the interface, and the same atoms of each slab alone, for up to three pairs of endings. The values are those of the pair with the highest work of separation less the cost of its two cuts, which is the potential's less what the bare slabs gain in DFT. Band edges are those of the unstrained bulk crystals in HSE06, plus any spin–orbit shift from r²SCAN in VASP, lined up by the atoms' potentials in each slab's middle, and followed to the interface along any field there.", "check_against_measurements": {"summary": "The barriers were compared with published measurements on 249 pairs, whatever face was measured and with a pair's two barriers related by its measured gap, and were 0.45 eV off for electrons and 0.53 for holes (root mean square), with the largest misses on wide gaps. Their differences between two substrates under one metal beat predicting none, though for electrons only narrowly without the gaps of over 5 eV, but those between two metals on one substrate didn't: they were 0.44 eV off against 0.38, though 70% of those measured at 0.2 eV or more had the right sign. The works were compared with those of 62 pairs, mostly from liquid drops on ceramics or glass and then raised by 28% (the median by which the solid metals' calculated surface energies exceed their liquids' measured surface tensions), and were 0.76 J/m² too high on average, most of all on nitrides, SiC and diamond, and their differences were worse than predicting none (1.04 against 0.54 J/m²). The dipole is unchecked. Where two metals' barriers were calculated to differ by 0.65 eV or more, the measured difference was typically a third of that, so a ranking of metals is the calculation's, and may not hold in real contacts. The 25 electron barriers that were calculated at 0.6 eV or less, with 1.5 eV or more for holes, were 0.5 eV too low on average. About a fifth of the library was added after this comparison: most of its magnets, ordered alloys and semimetals, every crystal of over 24 atoms, and those with Pr, Nd or a noble gas. Eleven electron barriers with those metals, seven of them Cr's, were then 0.77 eV off, or 0.43 without Cr on BN, which was 2.2 eV too low. Three more were stopped unfinished.", "properties": {"electron barrier": {"bar": "missed, with an error in a change of substrate of 0.63 eV, against a bar of 0.40 and 1.31 for predicting no change", "least_change_taken_as_resolved": "0.65 eV"}, "hole barrier": {"bar": "missed, with an error in a change of substrate of 0.80 eV, against a bar of 0.40 and 1.71 for predicting no change", "least_change_taken_as_resolved": "0.8 eV"}}, "failed": {"a barrier's change between two metals on one substrate": "an error of 0.44 eV, against a bar of 0.40 and 0.38 for predicting no change", "work of separation": "an error in a change of 1.04 J/m², against a bar of 0.45 and 0.54 for predicting no change"}}, "warnings": ["The 4f electrons of Tb are held in the core, as for a trivalent atom, by pslibrary's PAW files with an added f projector that was set by agreement with VASP.", "Nothing tests whether the two crystals would react, or whether this interface could be grown. Other faces, endings or oxygen contents can give very different values."], "caution": "Some of these results are doubtful; see the notes after them.", "substrate": {"formula": "TbPO4", "space_group": "I4_1/amd", "face": "(100)", "cells_in_the_ending": 1, "outer_planes_before_relaxing": "O₂, Tb₂P₂O₄ at 1.2 Å, O₂ at 2.4 Å", "hse06_gap_eV": 7.91, "r2scan_rvv10_gap_without_spin_orbit_coupling_eV": 6.7, "spin_orbit_coupling_included": true, "bare_ionisation_energy_eV": 8.77, "bare_electron_affinity_eV": 0.87}, "film": {"formula": "In", "space_group": "I4/mmm", "face": "(101)", "cells_in_the_ending": 1, "outer_planes_before_relaxing": "In, In at 2.7 Å", "note": "The lattice lengths are the unstrained crystal's, and the bare levels the strained film's.", "bare_work_function_eV": 4.06}, "fit": "4 cells of In(101) on 1 of TbPO₄(100), with [10-1] along [001], in 41.6 Å² and 92 atoms; the film is strained by +4.8% and +4.0% in the plane and −7.5% along its normal", "values": {"electron_barrier_eV": 3.06, "hole_barrier_eV": 4.85, "work_of_separation_J_per_m2": 0.48, "shortest_distance_across_A": 2.52, "interface_dipole_eV": 0.14}, "standard_errors": {}, "definitions": {"electron_barrier_eV": "The substrate's conduction edge less the Fermi level.", "hole_barrier_eV": "The Fermi level less the substrate's valence edge.", "work_of_separation_J_per_m2": "The energy to part the interface into two relaxed slabs, with the film still strained.", "shortest_distance_across_A": "The shortest distance between an atom of the substrate and one of the film.", "interface_dipole_eV": "How far joining raises the film's levels against the substrate's, from where a common vacuum level puts them."}, "search": ["the learned potential PET-MAD, with D3's dispersion, relaxed 32 placings, and has a work of separation of 0.54 J/m² for this one", "TbPO₄ ends, before relaxing and in one cell of its face, in O₂, Tb₂P₂O₄ at 1.2 Å, O₂ at 2.4 Å", "the potential has no spin, and was given Y in place of Tb"], "other_endings": [], "bonding": "shortest distance across 2.52 Å (In–O, the film's atom first); contacts within 1.17 times their covalent radii and 0.7 Å of both atoms' shortest: In–Tb 4.8 per nm² at 3.64–3.66 Å", "structure": {"cell_A": [[6.04, 0.0, 0.0], [0.0, 6.882, 0.0], [0.0, 0.0, 46.08]], "symbols": "O O Tb Tb P P O O O O O O O O Tb Tb P P O O O O O O O O Tb Tb P P O O O O O O O O Tb Tb P P O O O O O O O O Tb Tb P P O O O O O O O O Tb Tb P P O O O O O O In In In In In In In In In In In In In In In In In In In In", "substrate_atoms": 72, "positions_from_the_learned_potential_A": [[5.05, 3.44, 7.07], [5.52, 6.88, 7.07], [1.41, 6.88, 8.31], [3.12, 3.44, 8.31], [0.02, 3.44, 8.19], [4.51, 6.88, 8.19], [1.03, 2.25, 8.18], [3.5, 1.19, 8.18], [1.02, 4.63, 8.18], [3.5, 5.69, 8.18], [5.4, 6.88, 9.48], [5.16, 3.44, 9.48], [2.04, 6.88, 10.49], [2.49, 3.44, 10.49], [4.55, 3.44, 11.69], [6.02, 0.0, 11.69], [3.01, 6.88, 11.69], [1.52, 3.44, 11.69], [3.97, 5.68, 11.69], [0.56, 4.65, 11.69], [3.97, 1.21, 11.69], [0.56, 2.23, 11.69], [2.47, 3.44, 12.9], [2.06, 6.88, 12.9], [5.08, 3.44, 13.93], [5.49, 0.0, 13.93], [1.51, 0.0, 15.13], [3.02, 3.44, 15.13], [0.0, 3.44, 15.13], [4.53, 0.0, 15.13], [0.96, 2.24, 15.13], [3.57, 1.2, 15.13], [0.96, 4.65, 15.13], [3.57, 5.68, 15.13], [5.49, 0.0, 16.34], [5.08, 3.44, 16.34], [2.06, 0.0, 17.37], [2.47, 3.44, 17.37], [4.53, 3.44, 18.57], [0.0, 0.0, 18.57], [3.02, 0.0, 18.57], [1.51, 3.44, 18.57], [3.98, 5.68, 18.57], [0.55, 4.65, 18.57], [3.98, 1.2, 18.57], [0.55, 2.24, 18.57], [2.47, 3.44, 19.78], [2.06, 6.88, 19.78], [5.08, 3.44, 20.81], [5.49, 0.0, 20.81], [1.52, 0.0, 21.97], [3.01, 3.44, 21.97], [6.04, 3.44, 22.01], [4.53, 0.0, 22.01], [0.95, 2.24, 22.03], [3.58, 1.21, 22.03], [0.95, 4.65, 22.03], [3.58, 5.68, 22.03], [5.5, 6.88, 23.22], [5.07, 3.44, 23.22], [2.11, 6.88, 24.23], [2.42, 3.44, 24.23], [4.47, 3.44, 25.4], [0.06, 6.88, 25.39], [3.06, 6.88, 25.45], [1.47, 3.44, 25.45], [4.03, 5.68, 25.47], [0.5, 4.64, 25.48], [4.03, 1.2, 25.47], [0.5, 2.24, 25.47], [2.45, 3.44, 26.63], [2.08, 6.88, 26.63], [3.12, 3.86, 39.01], [2.08, 5.58, 36.42], [4.07, 5.58, 33.95], [3.11, 3.97, 31.49], [2.23, 2.58, 28.86], [0.1, 5.58, 39.01], [5.1, 0.41, 36.42], [1.05, 0.42, 33.95], [0.07, 5.28, 31.44], [5.27, 3.39, 28.92], [3.12, 0.42, 39.01], [2.08, 2.13, 36.42], [4.07, 2.14, 33.95], [3.09, 0.54, 31.46], [2.21, 5.98, 28.85], [0.1, 2.14, 39.01], [5.1, 3.86, 36.42], [1.05, 3.86, 33.95], [0.06, 1.84, 31.44], [5.22, 6.84, 28.93]], "relaxed_positions_A": [[5.05, 3.44, 7.07], [5.52, 6.88, 7.07], [1.41, 6.88, 8.31], [3.12, 3.44, 8.31], [0.02, 3.44, 8.19], [4.51, 6.88, 8.19], [1.03, 2.25, 8.18], [3.5, 1.19, 8.18], [1.02, 4.63, 8.18], [3.5, 5.69, 8.18], [5.4, 6.88, 9.48], [5.16, 3.44, 9.48], [2.04, 6.88, 10.49], [2.49, 3.44, 10.49], [4.55, 3.44, 11.69], [6.02, 0.0, 11.69], [3.01, 6.88, 11.69], [1.52, 3.44, 11.69], [3.97, 5.68, 11.69], [0.56, 4.65, 11.69], [3.97, 1.21, 11.69], [0.56, 2.23, 11.69], [2.47, 3.44, 12.9], [2.06, 6.88, 12.9], [5.08, 3.44, 13.93], [5.49, 0.0, 13.93], [1.51, 0.0, 15.13], [3.02, 3.44, 15.13], [0.0, 3.44, 15.13], [4.53, 0.0, 15.13], [0.96, 2.24, 15.13], [3.57, 1.2, 15.13], [0.96, 4.65, 15.13], [3.57, 5.68, 15.13], [5.49, 0.0, 16.34], [5.08, 3.44, 16.34], [2.06, 0.0, 17.37], [2.47, 3.44, 17.37], [4.53, 3.44, 18.57], [0.0, 0.0, 18.57], [3.02, 0.0, 18.57], [1.51, 3.44, 18.57], [3.98, 5.68, 18.57], [0.55, 4.65, 18.57], [3.98, 1.2, 18.57], [0.55, 2.24, 18.57], [2.47, 3.44, 19.78], [2.06, 6.88, 19.78], [5.08, 3.44, 20.81], [5.49, 0.0, 20.81], [1.52, 0.01, 22.01], [3.01, 3.45, 22.01], [6.03, 3.45, 22.03], [4.54, 0.01, 22.03], [0.95, 2.24, 22.03], [3.58, 1.21, 22.02], [0.95, 4.66, 22.02], [3.58, 5.68, 22.03], [5.51, 6.89, 23.23], [5.07, 3.45, 23.23], [2.1, 6.92, 24.24], [2.42, 3.48, 24.24], [4.47, 3.48, 25.46], [0.06, 6.92, 25.46], [3.05, 6.92, 25.46], [1.48, 3.48, 25.47], [4.03, 5.72, 25.47], [0.5, 4.68, 25.48], [4.03, 1.23, 25.47], [0.5, 2.28, 25.49], [2.46, 3.48, 26.64], [2.08, 6.93, 26.64], [3.1, 3.65, 39.04], [2.07, 5.37, 36.44], [4.06, 5.38, 33.98], [3.04, 3.86, 31.58], [2.16, 2.47, 28.94], [0.08, 5.37, 39.04], [5.09, 0.21, 36.44], [1.04, 0.21, 33.98], [0.07, 5.09, 31.49], [5.2, 3.25, 29.02], [3.1, 0.21, 39.04], [2.07, 1.93, 36.44], [4.06, 1.93, 33.98], [3.03, 0.43, 31.56], [2.23, 5.88, 28.93], [0.08, 1.93, 39.04], [5.09, 3.65, 36.44], [1.04, 3.66, 33.98], [0.05, 1.66, 31.5], [5.23, 6.68, 29.0]], "largest_force_eV_per_A": 0.065}, "notes_on_the_results": {"known_limit": "Against measurements of liquid metals on crystals with a gap, this method's works of separation did worse than predicting no change. They are those of ideal, clean faces, and can be many times the measured ones, above all on diamond, SiC and nitrides. Where our DFT code holds a lanthanide's 4f shell in the core, it uses pslibrary's PAW files with an added f projector. That projector was set by agreement with VASP, so a repeat in VASP isn't wholly independent. ", "warnings": ["The calculated cell of In differs in shape from its measured one by over 5%, so the fit and the strains may not be the real crystal's."]}, "run_times": ["structure search with the learned potential PET-MAD and D3 (92 atoms): 229 s on 16 vCPUs (AMD EPYC).", "r²SCAN+rVV10 potentials and edges of a bulk crystal in our DFT code (12 atoms): 5 s on 16 vCPUs (AMD EPYC).", "HSE06 band edges of a bulk crystal in our DFT code (12 atoms): 36 s on 16 vCPUs (AMD EPYC).", "r²SCAN+rVV10 relaxation of a slab in our DFT code, 3 runs (20 to 92 atoms): 28 to 269 s each on 16 vCPUs (AMD EPYC, Intel Xeon).", "r²SCAN+rVV10 single point of a slab in our DFT code, 3 runs (20 to 92 atoms): 17 to 181 s each on 16 vCPUs (AMD EPYC, Intel Xeon)."]}